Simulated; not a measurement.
{"formula": "Ti3Co2Ga", "space_group": "P4/mmm", "property": "relaxed structure and formation energy", "method": {"name": "r²SCAN", "program": "dft", "known_error": "On magnetic metals in our tests, it missed measured formation enthalpies by 0.08 eV per atom and volumes by 2% on average. Its competing phases and elements may have used any of our builds. Put on one zero, their energies agreed within 0.13 meV per atom in nine of ten, but about one magnetic run in fifty ended in another state."}, "notes": ["A learned potential took the relaxation's first steps, and DFT finished it. No distortion of lower symmetry was looked for, except any that an order of spins or orbitals brings, so the crystal may be unstable against one.", "The hull is built from a list of measured and predicted phases of these elements, in the same method. Most of those were relaxed by a learned potential and then loosely by DFT, which in a few left the potential's cell as it was.", "In our tests the cohesive energies of 22 transition metals missed by 0.4 eV per atom on average, and a compound carries its elements' errors in proportion.", "The states at the Fermi level are averaged over about 0.1 eV.", "A label such as Ti1 counts that element's sites, in the structure's order.", "The formation energy is relative to ω-Ti (lower in r²SCAN than its usual form), ferromagnetic fcc Co (lower in r²SCAN than its usual form) and α-Ga.", "Our list of phases has no other structure of this formula, so none was compared.", "r²SCAN puts the magnetic metals Cr, Fe and Co too low in energy beside many of their compounds, so one that has been made can seem unstable, most of all where that element is among its competing phases. In our tests, the formation energies of CoSb, Co₂P, Zr₂Co, HfCo₂, FeGe, FeSi and Cr₃Si lay about 0.1 to 0.2 eV per atom above measured ones, but those of Pt's alloys with Cr or Fe (CrPt₃, FePt, FePt₃ and Fe₃Pt) lay about as far below.", "r²SCAN can give a metal moments that are too large, or that the real one lacks, and can choose the wrong order."], "values": {"formation_energy_eV_per_atom": -0.42, "energy_above_hull_meV_per_atom": 39, "cohesive_energy_eV_per_atom": 4.81, "band_gap_eV": 0.0, "states_at_fermi_level_per_eV_per_atom": 0.57, "unenhanced_sommerfeld_coefficient_mJ_per_K2_per_mol_of_atoms": 1.35, "density_g_per_cm3": 6.49, "volume_Å3_per_atom": 14.12, "magnetic_order": "ferromagnetic", "kind_of_order_is_decided_in_this_method": true, "net_moment_μB_per_formula_unit": 2.86, "dimensions_of_bonding": 3, "is_polar": false, "nearest_neighbours_Å": {"Ti–Co": 2.59, "Ti–Ga": 2.72}, "neighbours": {"Ti1": "8 Co at 2.60 Å and 6 Ti (2 at 2.95 and 4 at 3.02 Å)", "Ti2": "4 Co at 2.59 Å, 4 Ga at 2.72 Å and 6 Ti (1 at 2.95, 4 at 3.02 and 1 at 3.38 Å)", "Co": "8 Ti (4 at 2.59 and 4 at 2.60 Å) and 5 Co (1 at 2.98 and 4 at 3.02 Å)", "Ga": "8 Ti at 2.72 Å and 4 Ga at 3.02 Å"}, "shortest_distances_of_other_pairs_Å": {"Co–Ga": 3.15}, "lowest_mixture_of_other_formulas": [{"formula": "TiCo", "space_group": "Pm-3m", "share_of_atoms": 0.333, "formation_energy_eV_per_atom": -0.408, "structure_is_from": "the Materials Project"}, {"formula": "Ti5Ga3", "space_group": "I4/mcm", "share_of_atoms": 0.333, "formation_energy_eV_per_atom": -0.507, "structure_is_from": "the Materials Project"}, {"formula": "Ti3Co4Ga", "space_group": "R-3m", "share_of_atoms": 0.333, "formation_energy_eV_per_atom": -0.463, "structure_is_from": "Alexandria"}], "energy_above_that_mixture_meV_per_atom": 39}, "structure": {"cell": {"a": 3.023, "c": 9.268}, "sites": [["Ti", "1a", 0, 0, 0], ["Ti", "2g", 0, 0, 0.3179], ["Co", "2h", 0.5, 0.5, 0.1605], ["Ga", "1d", 0.5, 0.5, 0.5]], "relaxed_in": "r²SCAN", "before_relaxation": {"source": "a calculated one from the Alexandria database", "space_group": "P4/mmm", "cell": {"a": 2.882, "c": 10.167}, "sites": [["Ti", "1a", 0, 0, 0], ["Ti", "2g", 0, 0, 0.3073], ["Co", "2h", 0.5, 0.5, 0.146], ["Ga", "1d", 0.5, 0.5, 0.5]]}}, "run_times": {"relaxation_and_ground_state": ["The learned potential PET-OMat, first guess at the structure, which DFT may not use (6 atoms): 7 s on 4 vCPUs (AMD EPYC).", "r²SCAN single point, 2 runs (6 atoms, spin-polarised): 14 s (128 k-points) and 25 s (512 k-points, light settings) on 4 vCPUs (AMD EPYC).", "r²SCAN relaxation, 4 runs (spin-polarised): from 7 s (6 atoms, 432 k-points, 3 steps) to 70 s (24 atoms, 108 k-points, 6 steps) on 16 vCPUs (AMD EPYC), summing to 1.7 min.", "r²SCAN single point, 20 runs: from 6 s (6 atoms, 486 k-points, light settings) to 23 s (6 atoms, 512 k-points, spin-polarised, light settings) on 4 vCPUs (AMD EPYC), summing to 5.3 min.", "r²SCAN single point, 7 runs (spin-polarised): from 8 s (12 atoms, 300 k-points, light settings) to 64 s (24 atoms, 256 k-points) on 16 vCPUs (AMD EPYC), summing to 2.5 min.", "r²SCAN single point with band energies (6 atoms, 1,024 k-points, bands at 234 k-points, spin-polarised): 16 s on 16 vCPUs (AMD EPYC).", "Together these used 97 vCPU-minutes."]}}